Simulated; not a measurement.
{"formula": "Co2NiPd8", "space_group": "C2/m", "property": "orbital make-up of the electronic states", "method": {"name": "r²SCAN, with Löwdin's projections of the states", "program": "our DFT code", "known_error": "In our tests on 61 crystals, our DFT code and VASP agreed within 0.05 eV on a centre and 1 point on a share nine times in ten, but another choice of orbitals often changes a share by 10 to 60% of itself, and typically moves a centre by 0.1 eV, or by 0.3 for an early metal's d and 0.7 for a metal's p."}, "notes": ["Our DFT code projects the states on free atoms' orbitals, made orthogonal by Löwdin's method, and our own script averages over energy, so counts and shares are approximate.", "A shell's centre is the mean energy of the middle 80% of its filled states, over all its element's atoms, and its marks are the means around their 10% and 90% points. Its count includes its share of the bonds, so a formally empty shell has one too.", "Energies are from the Fermi level, and states are counted down to −12 eV. A shell may have gaps between its marks, so its centre is a mean and needn't be a level. Weight in a distant band can pull a mark far out, and the centre too.", "Densities of states are of both spins, and are converged to about 5%, except beside narrow peaks and in dips. Those at the Fermi level are averaged over about 0.1 eV, so beside a steep edge they take in its tail.", "The rest of the states lies in shells that aren't named, such as most elements' outer s, or in no orbital, as between the atoms. Most metals' empty p shells aren't projected on, so their neighbours' counts and shares take in part of that weight.", "The remaining notes are on the crystal's structure and ground state.", "r²SCAN puts the magnetic metals Cr, Fe and Co too low in energy beside many of their compounds, so one that has been made can seem unstable, most of all where that element is among its competing phases.", "r²SCAN can give a metal moments that are too large, or that the real one lacks, and can choose the wrong order."], "structure": {"cell": {"a": 13.732, "b": 3.887, "c": 6.011, "beta": 104.9}, "sites": [["Co", "4i", 0.2731, 0, 0.364], ["Ni", "2a", 0, 0, 0], ["Pd", "4i", 0.0965, 0, 0.4561], ["Pd", "4i", 0.1797, 0, 0.917], ["Pd", "4i", 0.3589, 0, 0.8063], ["Pd", "4i", 0.4536, 0, 0.2682]], "relaxed_in": "r²SCAN", "starting_structure": "a calculated one from the Alexandria database"}, "values": {"filled_shells": {"Co 3d": {"electrons_per_atom": 7.5, "centre_eV": -2.81, "lower_mark_eV": -4.9, "upper_mark_eV": -0.6}, "Ni 3d": {"electrons_per_atom": 8.7, "centre_eV": -1.87, "lower_mark_eV": -3.9, "upper_mark_eV": -0.5}, "Pd 4d": {"electrons_per_atom": 9.3, "centre_eV": -2.86, "lower_mark_eV": -4.9, "upper_mark_eV": -0.8}}, "states_at_the_fermi_level_per_eV_per_atom": 0.69, "mean_states_per_eV_per_atom_in_ranges_from_the_fermi_level": {"−1.5 to 0 eV": 1.59, "−0.3 to 0 eV": 0.92, "0 to 0.3 eV": 0.75, "0 to 1.5 eV": 0.65}, "shares_at_the_fermi_level_percent": {"Pd 4d": 51, "Co 3d": 20, "Ni 3d": 17, "the rest": 12}, "states_at_the_fermi_level_per_eV_per_atom_of_its_element": {"Co 3d": 0.75, "Ni 3d": 1.33, "Pd 4d": 0.49}}, "ground_state": {"method": "r²SCAN", "program": "our DFT code", "energy_above_hull_meV_per_atom": 27, "magnetic_order": "ferromagnetic"}, "notes_on_the_results": {"notes": ["Within 1.5 eV of the Fermi level the density of states, per eV and atom and averaged over about 0.1 eV, is highest (2.01) at −1.10 eV. Within 1.5 eV of the Fermi level it is lowest (0.33) at the upper end of that range."]}, "run_times": {"this_property": ["Our DFT code, r²SCAN single point with density of states, 2 runs (11 atoms, 3,888-point k-mesh for the density of states, spin-polarised): 10 min (600 k-points) and 11 min (1,764 k-points) on 16 vCPUs (AMD EPYC)."]}}